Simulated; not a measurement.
{"formula": "Sc4RhInGa2", "space_group": "R-3m", "property": "optical response and colour of a metal", "method": {"name": "r²SCAN", "program": "dft", "known_error": "In our tests on 21 metals, its reflectance near 633 nm missed the measured one by 4 percentage points in the median, but by 19 to 28 in copper, TiN and AuAl₂, and in an earlier test by 38 in VN."}, "notes": ["The spectrum is that of independent particles, without local fields or spin–orbit coupling. The free electrons' damping isn't calculated, but taken as 0.1 eV. The transitions between bands are smeared by 0.1 eV, and their lifetimes, which would smooth peaks and dips, are left out.", "A reflectance is a flat surface's at normal incidence, and the colour is that of its mirror reflection in daylight. They and ε are means over polarisations. The film is free-standing and has that mean ε, and the sunlight is AM1.5G. The sphere is far smaller than the wavelength, and a value for a range is a mean over photon energy. The dip is the lowest clear local minimum from 390 to 750 nm, and its place is only rough.", "The lowest plasmon is taken as the first energy at which ε₁ rises through zero with an ε₂ under 2, or under 5 if that zero is sharp. The strongest peak of energy loss can lie far higher. Over 8 eV ε₁ often grazes zero, so the plasmon can be many eV wide, and another zero could have counted. Its energy hasn't been tested against measurement."], "structure": {"cell": {"a": 4.773, "c": 23.236}, "sites": [["Sc", "6c", 0, 0, 0.1169], ["Sc", "6c", 0, 0, 0.3699], ["Rh", "3a", 0, 0, 0], ["In", "3b", 0, 0, 0.5], ["Ga", "6c", 0, 0, 0.2487]], "relaxed_in": "r²SCAN", "starting_structure": "a calculated one from the Alexandria database"}, "values": {"unscreened_plasma_energy_of_free_electrons_eV": 3.64, "polarisation_of_plasmon_and_onset": "none, as they are those of the mean ε", "lowest_plasmon_eV": 13.38, "interband_onset_eV": null, "reflectance_percent": {"450 nm": 46, "550 nm": 45, "633 nm": 46, "650 nm": 47}, "permittivity_at_633_nm": {"ε1": 2.0, "ε2": 15}, "dip_in_reflectance": {"wavelength_nm": 560, "reflectance_percent": 45}, "interband_ε2": {"0.5 eV": 44, "0.75 eV": 37, "1 eV": 29, "1.25 eV": 24, "1.5 eV": 19, "2 eV": 14, "3 eV": 16, "5 eV": 9.5}, "colour_CIELAB": {"L*": 73, "a*": 2, "b*": -1, "C*": 2}, "sunlight_absorbed_by_an_opaque_piece_percent": 46, "daylight_through_a_10_nm_film_percent": 30, "width_of_hyperbolic_range_eV": 0.0, "absorption_of_a_small_sphere_in_water_um2_per_um3": {"400 to 700 nm": 14, "700 to 1350 nm": 6.7}, "mean_interband_ε2_from_800_to_2500_nm": 30}, "ground_state": {"method": "r²SCAN", "program": "dft", "energy_above_hull_meV_per_atom": 74, "magnetic_order": "none"}, "notes_on_the_results": {"notes": ["The free electrons' plasma energy is 3.64 eV (3.6 across c and 3.7 along c). The mean ε₁ first rises through zero at 1.63 eV, but with an ε₂ of 18 that is too damped to count as a plasmon. The lowest zero that is sharp, or has little loss, is the plasmon at 13.38 eV.", "The mean ε₂ of the transitions between bands is already over 1 at 0.3 eV, the lowest energy that is looked at, so no onset is given. A clear window, in which it stays under 1 just above the plasmon, is looked for only where the plasmon lies under 5 eV.", "At 633 nm, depending on the polarisation, it reflects 46% across c and 48% along c, a contrast of 2 points.", "The absorption of a small sphere of it in water has no strong, clear peak between 0.5 and 5 eV, but rises to 56 μm² per μm³ by 5 eV. The sphere's plasmon needs ε₁ near −3.5 and a small ε₂.", "From 3.25 eV to 3.53 eV, ε₁ is negative for one polarisation and positive for another, and that is the widest of several such stretches. But to count as hyperbolic it has to be larger in size than ε₂ in both, and no such range is 0.05 eV wide. Within that stretch it comes nearest at 3.30 eV, where ε is −0.54 + 15i across c and 0.56 + 16i along c."]}, "run_times": {"this_property": ["r²SCAN single point with independent-particle optics (8 atoms, 500 k-points, 121 bands, k·p interpolation between the k-points): 68 s on 4 vCPUs (AMD EPYC)."]}}